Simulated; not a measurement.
{"material": "NiAl(110) on LaOCl(001) (matlockite structure)", "family": "metal films on oxides and halides", "design": {"metal": "NiAl(110)", "substrate": "LaOCl(001)"}, "interface": "NiAl(110) on LaOCl(001) (matlockite structure)", "metal_structure": "caesium chloride", "model": "A clean film on a clean face, at 0 K. It is strained to a common cell with at least six of its atoms to a layer, and never to a smaller one or a multiple of that, even where the two lattices match, so it usually meets the face at many different sites. The work of adhesion is the work to part them, or twice the metal's surface energy if that is less. The contact angle follows from it by the Young–Dupré equation.", "method": "r²SCAN+rVV10 with PAW, in the DFT code. The learned potential PET-MAD searched for the face's reconstruction and the film's placing, and DFT relaxed the lowest that it found, with the ceramic's lower half held and the film's outer layers rigid. There is no dipole correction. Each material's crystal, the ceramic's surface energy and the metal's were calculated once beforehand, and aren't among this design's timed runs. The crystals are from the DFT code, and a surface energy whose method isn't given above is from the DFT code.", "check_against_measurements": {"summary": "The work of adhesion was compared with published wetting, mostly read at second hand (Harding 1970, Ogino 1973, Li 1992, Gladkikh 2015, and others). Nearly all is of liquid drops, whose works were divided by 0.78, the median ratio of the liquids' measured tensions to the calculated surface energies. On 46 pairs, changes were 0.73 J/m² off, against 0.84 for predicting none, but changes of substrate alone were no better than predicting none, and Fe, Co and Ni on silica came out about 1 J/m² too low. So the least change is supported only for a change of metal. A single contact angle, fitted to all pairs, does better, at 0.60. Pairs that reacted in the laboratory were left out, though some are allowed here, such as Ti on MgO. The angle was not scored, and the height and the barrier are unchecked. Three pairs that were found later, on Y₂O₃ and BaTiO₃, were missed by 0.4 to 0.6 J/m², and leave those figures nearly as they are. Only 16 of the listed crystals were compared, so the rest are unchecked, as are films of Sb, Bi and compounds.", "properties": {"work of adhesion": {"bar": "missed, with an error in a change of 0.73 J/m² where at most 0.45 was allowed, and 73% of signs right where 80% were needed", "least_change_taken_as_resolved": "0.8 J/m²"}}, "failed": {"a work of adhesion's change between two substrates": "an error in a change of 0.68 J/m², against a bar of 0.45 and 0.60 for predicting no change"}}, "warnings": ["The film is perfectly ordered, and none of its elements is let gather at a face. Its contact angle is only formal."], "work_of_adhesion_J_per_m2": 0.29, "work_to_part_J_per_m2": 0.29, "work_to_part_before_sides_relax_J_per_m2": 0.29, "work_to_part_by_PET_MAD_J_per_m2": -0.06, "given_back_as_sides_relax_J_per_m2": {"film": 0.0, "ceramic": 0.0}, "contact_angle_degrees": 149, "metal_surface_energy_J_per_m2": 2.0, "ceramic_surface_energy_mean_of_both_faces_J_per_m2": 0.38, "first_layer_above_highest_ceramic_atom_angstrom": 3.31, "first_layer_to_nearest_ceramic_atom": {"Al–Cl": {"least_angstrom": 3.14, "mean_angstrom": 3.6, "film_atoms": 6, "film_atoms_near_the_least": 3, "near_means_within_angstrom": 0.35}, "Al–La": {"least_angstrom": 4.61, "mean_angstrom": 4.86, "film_atoms": 6, "film_atoms_near_the_least": 4, "near_means_within_angstrom": 0.35}, "Al–O": {"least_angstrom": 5.98, "mean_angstrom": 6.02, "film_atoms": 6, "film_atoms_near_the_least": 6, "near_means_within_angstrom": 0.35}, "Ni–Cl": {"least_angstrom": 3.8, "mean_angstrom": 3.87, "film_atoms": 6, "film_atoms_near_the_least": 6, "near_means_within_angstrom": 0.35}, "Ni–La": {"least_angstrom": 5.03, "mean_angstrom": 5.1, "film_atoms": 6, "film_atoms_near_the_least": 6, "near_means_within_angstrom": 0.35}, "Ni–O": {"least_angstrom": 6.02, "mean_angstrom": 6.08, "film_atoms": 6, "film_atoms_near_the_least": 6, "near_means_within_angstrom": 0.35}}, "in_the_top_angstrom_of_a_cell_of_the_bare_face": "1 Cl", "area_angstrom2": 67.3, "film_principal_strains": [0.0151, -0.043], "angle_as_laid_between_film_shortest_in_plane_bond_and_face_shortest_repeat_degrees": 8.1, "k_mesh": [4, 2, 1], "electron_barrier_with_HSE06_edges_eV": 2.19, "ceramic_HSE06_gap_on_its_mesh_eV": 5.65, "barrier_range_over_the_middle_atoms_eV": 0.07, "barrier_definition": "The bulk's HSE06 conduction edge, lined up on the electrostatic potential at the slab's middle atoms, less the slab's r²SCAN+rVV10 Fermi level. The range is the span of those atoms' line-ups. That span is between single sites of a thin, relaxed slab, and isn't the mean's error. In 173 test designs the innermost atoms alone moved the mean by at most about 0.25 eV.", "crystals": ["LaOCl is indexed in P4/nmm, with a = 4.102 Å, c = 6.897 Å, as DFT relaxed it. It started from the Crystallography Open Database's entry 2101549, which PET-MAD relaxed first.", "NiAl is indexed in Pm-3m, with a = 2.857 Å, as DFT relaxed it. It started from the Crystallography Open Database's entry 9008802, which PET-MAD relaxed first."], "structure_relaxed_by_PET_MAD": {"cell_angstrom": [[4.102, 4.102, 0.0], [-8.203, 8.203, 0.0], [0.0, 0.0, 32.506]], "elements": ["Cl", "Cl", "Cl", "Cl", "La", "La", "La", "La", "O", "O", "O", "O", "O", "O", "O", "O", "La", "La", "La", "La", "Cl", "Cl", "Cl", "Cl", "Cl", "Cl", "Cl", "Cl", "La", "La", "La", "La", "O", "O", "O", "O", "O", "O", "O", "O", "La", "La", "La", "La", "Cl", "Cl", "Cl", "Cl", "Al", "Al", "Al", "Al", "Al", "Al", "Ni", "Ni", "Ni", "Ni", "Ni", "Ni", "Al", "Al", "Al", "Al", "Al", "Al", "Ni", "Ni", "Ni", "Ni", "Ni", "Ni", "Al", "Al", "Al", "Al", "Al", "Al", "Ni", "Ni", "Ni", "Ni", "Ni", "Ni", "Al", "Al", "Al", "Al", "Al", "Al", "Ni", "Ni", "Ni", "Ni", "Ni", "Ni"], "positions_angstrom": [[-2.052, 4.1, 5.5], [-2.052, 8.202, 5.5], [-6.153, 8.202, 5.5], [2.05, 4.1, 5.5], [-4.103, 6.151, 6.896], [-4.103, 10.253, 6.896], [-0.002, 2.05, 6.896], [-0.002, 6.151, 6.896], [-0.002, 8.202, 8.108], [-4.103, 8.202, 8.108], [4.1, 4.1, 8.108], [-0.002, 4.1, 8.108], [-2.052, 6.151, 8.108], [-2.052, 10.253, 8.108], [2.049, 2.05, 8.108], [2.049, 6.151, 8.108], [-2.052, 4.1, 9.319], [-2.052, 8.202, 9.319], [-6.154, 8.202, 9.319], [2.049, 4.1, 9.319], [-4.102, 6.152, 10.651], [-4.102, 10.254, 10.651], [-0.0, 2.051, 10.651], [-0.0, 6.152, 10.651], [-2.043, 4.09, 12.499], [-2.054, 8.202, 12.493], [-6.161, 8.207, 12.508], [2.054, 4.094, 12.514], [-4.103, 6.147, 13.83], [-4.104, 10.248, 13.852], [-0.0, 2.042, 13.861], [0.005, 6.14, 13.838], [0.005, 8.196, 15.043], [-4.1, 8.196, 15.057], [4.104, 4.094, 15.093], [0.005, 4.094, 15.078], [-2.047, 6.142, 15.041], [-2.049, 10.247, 15.055], [2.053, 2.044, 15.092], [2.054, 6.143, 15.077], [-2.063, 4.108, 16.277], [-2.04, 8.187, 16.268], [-6.139, 8.184, 16.282], [2.048, 4.1, 16.288], [-4.087, 6.128, 17.614], [-4.049, 10.192, 17.666], [-0.027, 2.07, 17.685], [-0.05, 6.194, 17.63], [-7.049, 17.288, 20.805], [-4.318, 14.557, 20.8], [-9.79, 20.029, 20.837], [-5.006, 19.347, 20.775], [-2.266, 16.607, 20.846], [-7.741, 22.08, 20.81], [-7.382, 19.696, 21.032], [-4.668, 16.941, 21.037], [-1.929, 14.213, 21.05], [-9.459, 17.62, 21.031], [-6.703, 14.906, 21.037], [-3.974, 12.167, 21.05], [-8.421, 18.656, 22.945], [-5.689, 15.924, 22.958], [-2.952, 13.187, 22.962], [-6.369, 20.706, 22.957], [-3.638, 17.975, 22.95], [-0.903, 15.24, 22.961], [-6.028, 18.316, 22.992], [-3.297, 15.58, 23.0], [-8.762, 21.05, 23.0], [-8.081, 16.264, 22.992], [-5.344, 13.533, 23.0], [-10.815, 18.997, 22.999], [-7.054, 17.288, 24.986], [-4.319, 14.554, 24.986], [-9.788, 20.023, 24.986], [-5.003, 19.339, 24.986], [-2.268, 16.605, 24.986], [-7.737, 22.074, 24.986], [-7.395, 19.681, 24.986], [-4.661, 16.947, 24.986], [-1.927, 14.212, 24.986], [-9.446, 17.63, 24.986], [-6.712, 14.896, 24.986], [-3.977, 12.162, 24.986], [-8.421, 18.656, 27.006], [-5.686, 15.921, 27.006], [-2.952, 13.187, 27.006], [-6.37, 20.706, 27.006], [-3.636, 17.972, 27.006], [-0.901, 15.238, 27.006], [-6.028, 18.314, 27.006], [-3.294, 15.58, 27.006], [-8.762, 21.048, 27.006], [-8.079, 16.263, 27.006], [-5.344, 13.529, 27.006], [-10.813, 18.997, 27.006]]}, "structure_relaxed_by_DFT": {"cell_angstrom": [[4.102, 4.102, 0.0], [-8.203, 8.203, 0.0], [0.0, 0.0, 32.506]], "elements": ["Cl", "Cl", "Cl", "Cl", "La", "La", "La", "La", "O", "O", "O", "O", "O", "O", "O", "O", "La", "La", "La", "La", "Cl", "Cl", "Cl", "Cl", "Cl", "Cl", "Cl", "Cl", "La", "La", "La", "La", "O", "O", "O", "O", "O", "O", "O", "O", "La", "La", "La", "La", "Cl", "Cl", "Cl", "Cl", "Al", "Al", "Al", "Al", "Al", "Al", "Ni", "Ni", "Ni", "Ni", "Ni", "Ni", "Al", "Al", "Al", "Al", "Al", "Al", "Ni", "Ni", "Ni", "Ni", "Ni", "Ni", "Al", "Al", "Al", "Al", "Al", "Al", "Ni", "Ni", "Ni", "Ni", "Ni", "Ni", "Al", "Al", "Al", "Al", "Al", "Al", "Ni", "Ni", "Ni", "Ni", "Ni", "Ni"], "positions_angstrom": [[-2.052, 4.1, 5.5], [-2.052, 8.202, 5.5], [-6.153, 8.202, 5.5], [2.05, 4.1, 5.5], [-4.103, 6.151, 6.896], [-4.103, 10.253, 6.896], [-0.002, 2.05, 6.896], [-0.002, 6.151, 6.896], [-0.002, 8.202, 8.108], [-4.103, 8.202, 8.108], [4.1, 4.1, 8.108], [-0.002, 4.1, 8.108], [-2.052, 6.151, 8.108], [-2.052, 10.253, 8.108], [2.049, 2.05, 8.108], [2.049, 6.151, 8.108], [-2.052, 4.1, 9.319], [-2.052, 8.202, 9.319], [-6.154, 8.202, 9.319], [2.049, 4.1, 9.319], [-4.102, 6.152, 10.651], [-4.102, 10.254, 10.651], [0.0, 2.051, 10.651], [0.0, 6.152, 10.651], [-2.045, 4.095, 12.463], [-2.054, 8.205, 12.461], [-6.158, 8.207, 12.469], [2.054, 4.097, 12.472], [-4.102, 6.15, 13.788], [-4.102, 10.253, 13.798], [0.0, 2.048, 13.801], [0.001, 6.15, 13.791], [0.001, 8.2, 14.99], [-4.104, 8.203, 15.002], [4.101, 4.1, 15.024], [0.002, 4.097, 15.012], [-2.05, 6.149, 14.99], [-2.053, 10.254, 15.001], [2.05, 2.049, 15.024], [2.053, 6.148, 15.011], [-2.058, 4.106, 16.216], [-2.047, 8.197, 16.214], [-6.145, 8.194, 16.219], [2.047, 4.103, 16.221], [-4.088, 6.134, 17.55], [-4.07, 10.22, 17.591], [-0.019, 2.066, 17.607], [-0.027, 6.177, 17.562], [-7.064, 17.302, 20.809], [-4.317, 14.555, 20.736], [-9.786, 20.023, 20.822], [-4.996, 19.334, 20.794], [-2.273, 16.612, 20.825], [-7.747, 22.087, 20.758], [-7.376, 19.71, 21.032], [-4.681, 16.932, 21.034], [-1.935, 14.213, 21.038], [-9.472, 17.613, 21.032], [-6.694, 14.919, 21.034], [-3.975, 12.173, 21.038], [-8.424, 18.662, 22.912], [-5.689, 15.926, 22.933], [-2.954, 13.191, 22.927], [-6.372, 20.711, 22.934], [-3.636, 17.975, 22.914], [-0.905, 15.244, 22.922], [-6.03, 18.32, 22.96], [-3.3, 15.58, 22.959], [-8.762, 21.056, 22.96], [-8.082, 16.267, 22.96], [-5.343, 13.538, 22.959], [-10.819, 18.999, 22.96], [-7.056, 17.293, 24.947], [-4.322, 14.559, 24.947], [-9.79, 20.028, 24.947], [-5.005, 19.344, 24.947], [-2.271, 16.61, 24.947], [-7.74, 22.078, 24.947], [-7.398, 19.686, 24.947], [-4.663, 16.952, 24.947], [-1.929, 14.217, 24.947], [-9.449, 17.635, 24.947], [-6.714, 14.901, 24.947], [-3.98, 12.167, 24.947], [-8.423, 18.661, 26.967], [-5.689, 15.926, 26.967], [-2.954, 13.192, 26.967], [-6.372, 20.711, 26.967], [-3.638, 17.977, 26.967], [-0.904, 15.243, 26.967], [-6.031, 18.319, 26.967], [-3.296, 15.584, 26.967], [-8.765, 21.053, 26.967], [-8.081, 16.268, 26.967], [-5.347, 13.534, 26.967], [-10.816, 19.002, 26.967]]}, "run_times": ["search of a film's placings with PET-MAD (96 atoms): 42 s on 16 vCPUs (AMD EPYC).", "r²SCAN+rVV10 relaxation of a slab, 5 runs (48 to 96 atoms): 31 to 154 s each on 16 vCPUs (AMD EPYC, Intel Xeon).", "r²SCAN+rVV10 relaxation of a joined cell (96 atoms): 243 s on 16 vCPUs (Intel Xeon).", "r²SCAN+rVV10 relaxation of a bare slab, 2 runs (48 atoms): 45 to 74 s each on 16 vCPUs (AMD EPYC).", "r²SCAN+rVV10 relaxation of a bare film in the DFT code, 2 runs (48 atoms): 73 to 136 s each on 16 vCPUs (Intel Xeon).", "r²SCAN+rVV10 single point of a crystal (6 atoms): 5 s on 16 vCPUs (AMD EPYC).", "HSE06 single point of a crystal (6 atoms): 10 s on 16 vCPUs (Intel Xeon).", "r²SCAN+rVV10 single point of a joined cell (96 atoms): 163 s on 16 vCPUs (Intel Xeon)."]}